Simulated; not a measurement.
{"series": "cyclo[C(CHCH)CHCHCHCH]* + O* → cyclo[C(CHC)CHCHCHCH]* + OH*, on the clean faces of conductors", "what_changes": "the face", "about": "These values are gathered from the members' own records, and the series may have further members that aren't given here. A pair of members is compared in the methods that have both. The methods disagree on it if two put it in opposite orders, each by more than any stated margin, and it's otherwise too close to tell if one is within that margin. Signs are counted likewise. A percentage is null where the mean size is within the margin. Agreement between methods doesn't show that they're right.", "quantities": [{"quantity": "the reaction's energy, in eV", "methods_and_checks": ["Plane-wave PAW DFT. rev-vdW-DF2 made the structures and vibrations, from starts that learned potentials proposed, and r²SCAN+rVV10, optB88-vdW and RPBE are single points on those structures. optB88-vdW is close kin to rev-vdW-DF2, so their agreement shows little, and RPBE has no dispersion, so it binds large fragments too weakly. A star marks what is adsorbed. Each fragment is alone in its cell on a clean face, where a film that grows is crowded and rough. Energies are electronic, with no zero-point energy unless they say so. Against 9 binding energies of H, O and small molecules on Ru, Rh and Ir, derived from measurements, the mean absolute error was 0.33 eV (29% of the mean size) in rev-vdW-DF2, 0.49 (43%) in r²SCAN+rVV10, 0.33 (29%) in optB88-vdW and 0.29 (25%) in RPBE. In rev-vdW-DF2, all of them were too strong. RPBE's error is mostly that of NH₃ and two alkanes, which it binds too weakly or not at all. In rev-vdW-DF2, 7 differences between them of over 0.2 eV (0.61 on average) were 25% off, and 100% had the right sign. So rev-vdW-DF2 missed our pass mark (0.2 eV and 25%, with differences under 50% off and 85% right in sign). Trends between faces are barely tested. No measured case had a halogen, a precursor or a large ligand, or was on Mo or a compound."], "members": [{"member": "Co(0001)", "note": "cyclo[C(CHC)CHCHCHCH]* changes the cell's moment by -3.5 μB in rev-vdW-DF2, but by -1.3 in r²SCAN+rVV10, so their magnetic states may differ.", "rev-vdW-DF2": 0.26, "r²SCAN+rVV10": 0.19, "optB88-vdW": 0.27, "RPBE": 0.27}, {"member": "Ir(111)", "rev-vdW-DF2": 0.31, "r²SCAN+rVV10": 0.32, "optB88-vdW": 0.35, "RPBE": 0.29}, {"member": "Mo(110)", "rev-vdW-DF2": 0.86, "r²SCAN+rVV10": 0.86, "optB88-vdW": 0.87, "RPBE": 0.87}, {"member": "Ni(111)", "rev-vdW-DF2": 0.19, "r²SCAN+rVV10": 0.08, "optB88-vdW": 0.18, "RPBE": 0.2}, {"member": "Rh(111)", "rev-vdW-DF2": 0.29, "r²SCAN+rVV10": 0.24, "optB88-vdW": 0.31, "RPBE": 0.32}, {"member": "Ru(0001)", "rev-vdW-DF2": 0.49, "r²SCAN+rVV10": 0.52, "optB88-vdW": 0.51, "RPBE": 0.46}, {"member": "Ru(10-11)", "rev-vdW-DF2": 0.18, "r²SCAN+rVV10": 0.13, "optB88-vdW": 0.22, "RPBE": 0.22}], "agreement": {"margin": 0.05, "all methods but RPBE": {"on_each_member's_sign": {"agree": 7, "disagree": 0}, "on_each_pair's_order": {"agree": 16, "disagree": 0, "too_close_to_tell": 5}}, "all methods": {"on_each_member's_sign": {"agree": 7, "disagree": 0}, "on_each_pair's_order": {"agree": 16, "disagree": 0, "too_close_to_tell": 5}}, "r²SCAN+rVV10 against rev-vdW-DF2": {"on_each_member's_sign": {"agree": 7, "disagree": 0}, "on_each_pair's_order": {"agree": 17, "disagree": 0, "too_close_to_tell": 4}, "mean_difference": -0.0343, "mean_absolute_difference_as_percent_of_the_mean_size": 12.4, "mean_absolute_difference_in_changes_between_members_as_percent_of_their_mean_size": 23.4}, "optB88-vdW against rev-vdW-DF2": {"on_each_member's_sign": {"agree": 7, "disagree": 0}, "on_each_pair's_order": {"agree": 16, "disagree": 0, "too_close_to_tell": 5}, "mean_difference": 0.0186, "mean_absolute_difference_as_percent_of_the_mean_size": 5.8, "mean_absolute_difference_in_changes_between_members_as_percent_of_their_mean_size": 8.2}, "RPBE against rev-vdW-DF2": {"on_each_member's_sign": {"agree": 7, "disagree": 0}, "on_each_pair's_order": {"agree": 16, "disagree": 0, "too_close_to_tell": 5}, "mean_difference": 0.00714, "mean_absolute_difference_as_percent_of_the_mean_size": 5.8, "mean_absolute_difference_in_changes_between_members_as_percent_of_their_mean_size": 11.5}}}, {"quantity": "the barrier, as the rise from the reactants to the highest of them, the top and the products, in eV", "methods_and_checks": ["Plane-wave PAW DFT. rev-vdW-DF2 made the structures and vibrations, from starts that learned potentials proposed, and r²SCAN+rVV10, optB88-vdW and RPBE are single points on those structures. optB88-vdW is close kin to rev-vdW-DF2, so their agreement shows little, and RPBE has no dispersion, so it binds large fragments too weakly. A star marks what is adsorbed. Each fragment is alone in its cell on a clean face, where a film that grows is crowded and rough. Energies are electronic, with no zero-point energy unless they say so. Against 15 barriers of small molecules on Ru, Rh, Ir and NiAl, derived from measurements (three are those of functionals that match molecular beams, one of them RPBE), the mean absolute error was 0.41 eV (46% of the mean size) in rev-vdW-DF2, 0.50 (55%) in r²SCAN+rVV10, 0.35 (39%) in optB88-vdW and 0.16 (18%) in RPBE. On average rev-vdW-DF2 put the 7 from the gas 0.56 eV (77%) too low, the 5 splittings on the surface 0.29 eV (31%) too low and the 3 recombinations 0.28 eV (22%) too high. In rev-vdW-DF2, 29 differences between them of over 0.2 eV (0.87 on average) were 58% off, and 86% had the right sign. So rev-vdW-DF2 missed our pass mark (0.2 eV and 25%, with differences under 50% off and 85% right in sign). RPBE met it. Trends between faces are barely tested. No measured case had a halogen, a precursor or a large ligand, or was on Mo or a silicide."], "members": [{"member": "Co(0001)", "note": "cyclo[C(CHC)CHCHCHCH]* changes the cell's moment by -3.5 μB in rev-vdW-DF2, but by -1.3 in r²SCAN+rVV10, so their magnetic states may differ. The top changes the cell's moment by -2.6 μB in rev-vdW-DF2, but by -0.4 in r²SCAN+rVV10, so their magnetic states may differ. ", "rev-vdW-DF2": 1.25, "r²SCAN+rVV10": 1.22, "optB88-vdW": 1.3, "RPBE": 1.35}, {"member": "Ir(111)", "rev-vdW-DF2": 1.39, "r²SCAN+rVV10": 1.48, "optB88-vdW": 1.44, "RPBE": 1.42}, {"member": "Mo(110)", "rev-vdW-DF2": 1.3, "r²SCAN+rVV10": 1.4, "optB88-vdW": 1.33, "RPBE": 1.32}, {"member": "Ni(111)", "rev-vdW-DF2": 1.28, "r²SCAN+rVV10": 1.31, "optB88-vdW": 1.33, "RPBE": 1.4}, {"member": "Rh(111)", "rev-vdW-DF2": 1.32, "r²SCAN+rVV10": 1.4, "optB88-vdW": 1.37, "RPBE": 1.38}, {"member": "Ru(0001)", "rev-vdW-DF2": 1.45, "r²SCAN+rVV10": 1.57, "optB88-vdW": 1.5, "RPBE": 1.47}, {"member": "Ru(10-11)", "rev-vdW-DF2": 1.36, "r²SCAN+rVV10": 1.43, "optB88-vdW": 1.41, "RPBE": 1.46}], "agreement": {"margin": 0.05, "all methods but RPBE": {"on_each_member's_sign": {"agree": 7, "disagree": 0}, "on_each_pair's_order": {"agree": 13, "disagree": 0, "too_close_to_tell": 8}}, "all methods": {"on_each_member's_sign": {"agree": 7, "disagree": 0}, "on_each_pair's_order": {"agree": 8, "disagree": 1, "too_close_to_tell": 12}}, "r²SCAN+rVV10 against rev-vdW-DF2": {"on_each_member's_sign": {"agree": 7, "disagree": 0}, "on_each_pair's_order": {"agree": 13, "disagree": 0, "too_close_to_tell": 8}, "mean_difference": 0.0657, "mean_absolute_difference_as_percent_of_the_mean_size": 5.6, "mean_absolute_difference_in_changes_between_members_as_percent_of_their_mean_size": 69.3}, "optB88-vdW against rev-vdW-DF2": {"on_each_member's_sign": {"agree": 7, "disagree": 0}, "on_each_pair's_order": {"agree": 14, "disagree": 0, "too_close_to_tell": 7}, "mean_difference": 0.0471, "mean_absolute_difference_as_percent_of_the_mean_size": 3.5, "mean_absolute_difference_in_changes_between_members_as_percent_of_their_mean_size": 6.8}, "RPBE against rev-vdW-DF2": {"on_each_member's_sign": {"agree": 7, "disagree": 0}, "on_each_pair's_order": {"agree": 9, "disagree": 0, "too_close_to_tell": 12}, "mean_difference": 0.0643, "mean_absolute_difference_as_percent_of_the_mean_size": 4.8, "mean_absolute_difference_in_changes_between_members_as_percent_of_their_mean_size": 60.2}}}]}